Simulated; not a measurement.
{"material": "amorphous Al₀.₇Zr₀.₃O₁.₆₅ on 4H-SiC", "family": "amorphous insulators on GaN and silicon carbide", "design": {"channel": "4H-SiC", "host": "Al", "guest": "Zr", "share": 0.3, "nitrogen": 0}, "what": "one periodic stack of amorphous Al₀.₇Zr₀.₃O₁.₆₅ and 4H-SiC(0001), with two interfaces", "formula": "Al28Zr12C120H24O78Si120", "method": "Quenched from the melt with the learned potential PET-MAD, and partly relaxed in r²SCAN with the channel's inner planes held. The barriers use this stack's line-up, HSE06 edges for the channel, and dielectric-dependent PBE0 edges for the vibrating glass. The channel is two mirrored halves, whose backs are capped with hydrogen and face each other across a gap.", "check_against_measurements": {"summary": "Barriers for holes were compared with 18 photoemission values from three groups, mostly of simple oxides on GaN. A change of insulator within one group's values was 0.63 eV off, against 1.03 eV for predicting no change, but among the metal oxides alone it was hardly better than predicting no change. Barriers for electrons failed the same check (1.6 eV off, no better than no change), and oxynitrides, the interface's own dipole and the other properties are unchecked.", "properties": {"barrier for holes": {"bar": "missed, with an error in a change of 0.63 eV, where 0.5 was allowed and predicting no change gives 1.03", "least_change_taken_as_resolved": "0.65 eV"}}, "failed": {"barrier for electrons": "an error in a change of 1.63 eV, against a bar of 0.50 and 1.60 for predicting no change"}}, "known_limit": "Against 12 measured cases on GaN and SiC, ten of this method's conduction edges were within about 0.8 eV, as often high as low. MgO's was about 3 eV too low, and that of an oxide of Al and Ti 1.5 eV too high. So a change in the barrier for electrons between insulators was no better than predicting none.", "caveats": ["By our own rule, a cell is partly crystallised if its cations' strongest Bragg peak is over half a perfect crystal's. Glassy ones have 0.15 to 0.4 of it, and some lie between.", "The hybrid's gaps of these glasses can miss those of real films by about 2 eV either way. Silica's is 9.9 eV against a measured 8.9 (Afanas'ev and Stesmans, 2000), and MgO's barriers on GaN are 2.3 eV for holes and 0.1 for electrons, against a measured 1.2 and 2.8 (Supardan and colleagues, 2019)."], "against_photoemission": "This very pair wasn't compared. In the check's Al₂O₃ on 4H-SiC, the insulator's conduction edge over the channel's valence edge is 0.82 eV below one group's measured value, and the barrier for holes is 0.71 eV above one group's measured value. This design may miss by another amount.", "quench_ps": 13.8, "partly_crystallised": false, "strongest_bragg_peak_of_the_cations": 0.208, "barriers_ev": {"electrons": 1.563, "holes": 2.17}, "r2scan_gap_at_one_k_point_ev": 2.551, "largest_force_left_ev_angstrom": 0.074, "structure_from_learned_potential": {"lattice_angstrom": [[9.228, 5.328, 0.0], [-9.228, 5.328, 0.0], [0.0, 0.0, 44.139]], "sites_fractional": [["Si", 0.0011, 0.5013, 0.6193], ["Si", 0.1644, 0.8302, 0.6235], ["Si", 0.9967, 0.9985, 0.6215], ["Si", 0.1655, 0.3347, 0.6202], ["Si", 0.3359, 0.6677, 0.6202], ["Si", 0.3318, 0.1639, 0.6226], ["Si", 0.4979, 0.4978, 0.6209], ["Si", 0.6665, 0.8328, 0.6205], ["Si", 0.4988, 0.999, 0.6215], ["Si", 0.6665, 0.3346, 0.6219], ["Si", 0.8277, 0.6628, 0.6218], ["Si", 0.8346, 0.1676, 0.6208], ["C", 0.1689, 0.6678, 0.607], ["C", 0.3309, 0.9978, 0.6078], ["C", 0.1653, 0.1659, 0.6077], ["C", 0.3329, 0.4997, 0.6065], ["C", 0.5006, 0.8335, 0.6062], ["C", 0.499, 0.3317, 0.6075], ["C", 0.664, 0.6652, 0.6066], ["C", 0.8319, 1.0, 0.6066], ["C", 0.6668, 0.1679, 0.6078], ["C", 0.8322, 0.4999, 0.6067], ["C", 0.9973, 0.8311, 0.6083], ["C", 0.9995, 0.3331, 0.6058], ["Si", 0.1674, 0.6675, 0.564], ["Si", 0.3325, 0.9994, 0.5646], ["Si", 0.1664, 0.1662, 0.5643], ["Si", 0.3333, 0.5, 0.5636], ["Si", 0.5, 0.8333, 0.5637], ["Si", 0.4999, 0.3328, 0.5643], ["Si", 0.6662, 0.6663, 0.5639], ["Si", 0.833, 0.0, 0.5638], ["Si", 0.6666, 0.1671, 0.5643], ["Si", 0.8327, 0.5001, 0.5639], ["Si", 0.9996, 0.8329, 0.5647], ["Si", 0.9998, 0.333, 0.5634], ["C", 0.1667, 0.5, 0.5497], ["C", 0.3333, 0.8333, 0.5497], ["C", 0.1667, 1.0, 0.5497], ["C", 0.3333, 0.3333, 0.5497], ["C", 0.5, 0.6667, 0.5497], ["C", 0.5, 0.1667, 0.5497], ["C", 0.6667, 0.5, 0.5497], ["C", 0.8333, 0.8333, 0.5497], ["C", 0.6667, 1.0, 0.5497], ["C", 0.8333, 0.3333, 0.5497], ["C", 0.0, 0.6667, 0.5497], ["C", 0.0, 0.1667, 0.5497], ["Si", 0.1667, 0.5, 0.5068], ["Si", 0.3333, 0.8333, 0.5068], ["Si", 0.1667, 1.0, 0.5068], ["Si", 0.3333, 0.3333, 0.5068], ["Si", 0.5, 0.6667, 0.5068], ["Si", 0.5, 0.1667, 0.5068], ["Si", 0.6667, 0.5, 0.5068], ["Si", 0.8333, 0.8333, 0.5068], ["Si", 0.6667, 1.0, 0.5068], ["Si", 0.8333, 0.3333, 0.5068], ["Si", 0.0, 0.6667, 0.5068], ["Si", 0.0, 0.1667, 0.5068], ["C", 0.1667, 0.6667, 0.4925], ["C", 0.3333, 0.0, 0.4925], ["C", 0.1667, 0.1667, 0.4925], ["C", 0.3333, 0.5, 0.4925], ["C", 0.5, 0.8333, 0.4925], ["C", 0.5, 0.3333, 0.4925], ["C", 0.6667, 0.6667, 0.4925], ["C", 0.8333, 0.0, 0.4925], ["C", 0.6667, 0.1667, 0.4925], ["C", 0.8333, 0.5, 0.4925], ["C", 0.0, 0.8333, 0.4925], ["C", 0.0, 0.3333, 0.4925], ["Si", 0.1667, 0.6667, 0.4497], ["Si", 0.3333, 0.0, 0.4497], ["Si", 0.1667, 0.1667, 0.4497], ["Si", 0.3333, 0.5, 0.4497], ["Si", 0.5, 0.8333, 0.4497], ["Si", 0.5, 0.3333, 0.4497], ["Si", 0.6667, 0.6667, 0.4497], ["Si", 0.8333, 0.0, 0.4497], ["Si", 0.6667, 0.1667, 0.4497], ["Si", 0.8333, 0.5, 0.4497], ["Si", 0.0, 0.8333, 0.4497], ["Si", 0.0, 0.3333, 0.4497], ["C", 1.0, 0.5, 0.4356], ["C", 0.1667, 0.8333, 0.4356], ["C", 0.0, 0.0, 0.4356], ["C", 0.1667, 0.3333, 0.4356], ["C", 0.3333, 0.6667, 0.4356], ["C", 0.3333, 0.1667, 0.4356], ["C", 0.5, 0.5, 0.4356], ["C", 0.6667, 0.8333, 0.4356], ["C", 0.5, 1.0, 0.4356], ["C", 0.6667, 0.3333, 0.4356], ["C", 0.8333, 0.6667, 0.4356], ["C", 0.8333, 0.1667, 0.4356], ["Si", 1.0, 0.5, 0.3927], ["Si", 0.1667, 0.8333, 0.3927], ["Si", 0.0, 0.0, 0.3927], ["Si", 0.1667, 0.3333, 0.3927], ["Si", 0.3333, 0.6667, 0.3927], ["Si", 0.3333, 0.1667, 0.3927], ["Si", 0.5, 0.5, 0.3927], ["Si", 0.6667, 0.8333, 0.3927], ["Si", 0.5, 1.0, 0.3927], ["Si", 0.6667, 0.3333, 0.3927], ["Si", 0.8333, 0.6667, 0.3927], ["Si", 0.8333, 0.1667, 0.3927], ["C", 0.1667, 0.6667, 0.3784], ["C", 0.3333, 0.0, 0.3784], ["C", 0.1667, 0.1667, 0.3784], ["C", 0.3333, 0.5, 0.3784], ["C", 0.5, 0.8333, 0.3784], ["C", 0.5, 0.3333, 0.3784], ["C", 0.6667, 0.6667, 0.3784], ["C", 0.8333, 0.0, 0.3784], ["C", 0.6667, 0.1667, 0.3784], ["C", 0.8333, 0.5, 0.3784], ["C", 0.0, 0.8333, 0.3784], ["C", 0.0, 0.3333, 0.3784], ["H", 0.1667, 0.6667, 0.3542], ["H", 0.3333, 0.0, 0.3542], ["H", 0.1667, 0.1667, 0.3542], ["H", 0.3333, 0.5, 0.3542], ["H", 0.5, 0.8333, 0.3542], ["H", 0.5, 0.3333, 0.3542], ["H", 0.6667, 0.6667, 0.3542], ["H", 0.8333, 0.0, 0.3542], ["H", 0.6667, 0.1667, 0.3542], ["H", 0.8333, 0.5, 0.3542], ["H", 0.0, 0.8333, 0.3542], ["H", 0.0, 0.3333, 0.3542], ["Si", 0.9961, 0.5027, 0.0016], ["Si", 0.1643, 0.8317, 0.001], ["Si", 0.0016, 0.0019, 0.9987], ["Si", 0.166, 0.3411, 0.9994], ["Si", 0.3371, 0.6742, 0.0014], ["Si", 0.3307, 0.1632, 0.9993], ["Si", 0.4956, 0.5, 0.0024], ["Si", 0.6702, 0.8386, 0.9991], ["Si", 0.5039, 0.0083, 0.9999], ["Si", 0.6682, 0.3458, 0.9994], ["Si", 0.8371, 0.676, 0.0019], ["Si", 0.8331, 0.1722, 0.9974], ["C", 0.1661, 0.6671, 0.0148], ["C", 0.334, 0.0004, 0.0144], ["C", 0.1673, 0.1715, 0.0123], ["C", 0.3315, 0.5035, 0.0154], ["C", 0.5053, 0.8418, 0.0139], ["C", 0.497, 0.3321, 0.014], ["C", 0.6655, 0.6699, 0.0141], ["C", 0.836, 0.006, 0.0127], ["C", 0.6701, 0.1762, 0.0131], ["C", 0.8327, 0.5066, 0.0155], ["C", 0.002, 0.8396, 0.0156], ["C", 0.9981, 0.3349, 0.0136], ["Si", 0.1664, 0.6666, 0.0574], ["Si", 0.3337, 0.0001, 0.0571], ["Si", 0.1667, 0.1675, 0.0563], ["Si", 0.3324, 0.5001, 0.0576], ["Si", 0.5013, 0.8352, 0.0569], ["Si", 0.4993, 0.3323, 0.0571], ["Si", 0.6665, 0.6677, 0.0571], ["Si", 0.834, 0.0014, 0.0563], ["Si", 0.6677, 0.1686, 0.0565], ["Si", 0.833, 0.5008, 0.0576], ["Si", 0.0004, 0.8347, 0.0576], ["Si", 0.9993, 0.3329, 0.0568], ["C", 0.1667, 0.5, 0.0712], ["C", 0.3333, 0.8333, 0.0712], ["C", 0.1667, 1.0, 0.0712], ["C", 0.3333, 0.3333, 0.0712], ["C", 0.5, 0.6667, 0.0712], ["C", 0.5, 0.1667, 0.0712], ["C", 0.6667, 0.5, 0.0712], ["C", 0.8333, 0.8333, 0.0712], ["C", 0.6667, 1.0, 0.0712], ["C", 0.8333, 0.3333, 0.0712], ["C", 0.0, 0.6667, 0.0712], ["C", 0.0, 0.1667, 0.0712], ["Si", 0.1667, 0.5, 0.1141], ["Si", 0.3333, 0.8333, 0.1141], ["Si", 0.1667, 1.0, 0.1141], ["Si", 0.3333, 0.3333, 0.1141], ["Si", 0.5, 0.6667, 0.1141], ["Si", 0.5, 0.1667, 0.1141], ["Si", 0.6667, 0.5, 0.1141], ["Si", 0.8333, 0.8333, 0.1141], ["Si", 0.6667, 1.0, 0.1141], ["Si", 0.8333, 0.3333, 0.1141], ["Si", 0.0, 0.6667, 0.1141], ["Si", 0.0, 0.1667, 0.1141], ["C", 0.1667, 0.6667, 0.1284], ["C", 0.3333, 0.0, 0.1284], ["C", 0.1667, 0.1667, 0.1284], ["C", 0.3333, 0.5, 0.1284], ["C", 0.5, 0.8333, 0.1284], ["C", 0.5, 0.3333, 0.1284], ["C", 0.6667, 0.6667, 0.1284], ["C", 0.8333, 0.0, 0.1284], ["C", 0.6667, 0.1667, 0.1284], ["C", 0.8333, 0.5, 0.1284], ["C", 0.0, 0.8333, 0.1284], ["C", 0.0, 0.3333, 0.1284], ["Si", 0.1667, 0.6667, 0.1711], ["Si", 0.3333, 0.0, 0.1711], ["Si", 0.1667, 0.1667, 0.1711], ["Si", 0.3333, 0.5, 0.1711], ["Si", 0.5, 0.8333, 0.1711], ["Si", 0.5, 0.3333, 0.1711], ["Si", 0.6667, 0.6667, 0.1711], ["Si", 0.8333, 0.0, 0.1711], ["Si", 0.6667, 0.1667, 0.1711], ["Si", 0.8333, 0.5, 0.1711], ["Si", 0.0, 0.8333, 0.1711], ["Si", 0.0, 0.3333, 0.1711], ["C", 1.0, 0.5, 0.1853], ["C", 0.1667, 0.8333, 0.1853], ["C", 0.0, 0.0, 0.1853], ["C", 0.1667, 0.3333, 0.1853], ["C", 0.3333, 0.6667, 0.1853], ["C", 0.3333, 0.1667, 0.1853], ["C", 0.5, 0.5, 0.1853], ["C", 0.6667, 0.8333, 0.1853], ["C", 0.5, 1.0, 0.1853], ["C", 0.6667, 0.3333, 0.1853], ["C", 0.8333, 0.6667, 0.1853], ["C", 0.8333, 0.1667, 0.1853], ["Si", 1.0, 0.5, 0.2282], ["Si", 0.1667, 0.8333, 0.2282], ["Si", 0.0, 0.0, 0.2282], ["Si", 0.1667, 0.3333, 0.2282], ["Si", 0.3333, 0.6667, 0.2282], ["Si", 0.3333, 0.1667, 0.2282], ["Si", 0.5, 0.5, 0.2282], ["Si", 0.6667, 0.8333, 0.2282], ["Si", 0.5, 1.0, 0.2282], ["Si", 0.6667, 0.3333, 0.2282], ["Si", 0.8333, 0.6667, 0.2282], ["Si", 0.8333, 0.1667, 0.2282], ["C", 0.1667, 0.6667, 0.2425], ["C", 0.3333, 0.0, 0.2425], ["C", 0.1667, 0.1667, 0.2425], ["C", 0.3333, 0.5, 0.2425], ["C", 0.5, 0.8333, 0.2425], ["C", 0.5, 0.3333, 0.2425], ["C", 0.6667, 0.6667, 0.2425], ["C", 0.8333, 0.0, 0.2425], ["C", 0.6667, 0.1667, 0.2425], ["C", 0.8333, 0.5, 0.2425], ["C", 0.0, 0.8333, 0.2425], ["C", 0.0, 0.3333, 0.2425], ["H", 0.1667, 0.6667, 0.2667], ["H", 0.3333, 0.0, 0.2667], ["H", 0.1667, 0.1667, 0.2667], ["H", 0.3333, 0.5, 0.2667], ["H", 0.5, 0.8333, 0.2667], ["H", 0.5, 0.3333, 0.2667], ["H", 0.6667, 0.6667, 0.2667], ["H", 0.8333, 0.0, 0.2667], ["H", 0.6667, 0.1667, 0.2667], ["H", 0.8333, 0.5, 0.2667], ["H", 0.0, 0.8333, 0.2667], ["H", 0.0, 0.3333, 0.2667], ["O", 0.3657, 0.5455, 0.8087], ["Al", 0.9901, 0.1557, 0.6809], ["Al", 0.5418, 0.5946, 0.7911], ["Zr", 0.961, 0.5206, 0.8646], ["Al", 0.1479, 0.5331, 0.744], ["O", 0.5027, 0.9847, 0.6578], ["O", 0.5612, 0.6937, 0.7586], ["O", 0.6987, 0.7601, 0.8827], ["O", 0.9092, 0.7034, 0.856], ["O", 0.8765, 0.0064, 0.7106], ["O", 0.1689, 0.3482, 0.6578], ["Al", 0.6832, 0.056, 0.7918], ["O", 0.6702, 0.3799, 0.9622], ["O", 0.7247, 0.4127, 0.8687], ["Zr", 0.3087, 0.1547, 0.704], ["Al", 0.6673, 0.0324, 0.9352], ["Al", 0.0593, 0.838, 0.8759], ["O", 0.4683, 0.4351, 0.8597], ["O", 0.3311, 0.024, 0.8012], ["Zr", 0.2668, 0.2025, 0.8527], ["O", 0.4511, 0.4321, 0.7687], ["O", 0.6892, 0.8513, 0.9619], ["O", 0.652, 0.6289, 0.7074], ["O", 0.2057, 0.5506, 0.9176], ["O", 0.915, 0.5226, 0.8189], ["Al", 0.5107, 0.8425, 0.6749], ["O", 0.9629, 0.766, 0.7124], ["O", 0.3503, 0.6775, 0.9651], ["O", 0.5228, 0.86, 0.9173], ["O", 0.7204, 0.9894, 0.8304], ["O", 0.1348, 0.5025, 0.8479], ["Zr", 0.6268, 0.9019, 0.8727], ["O", 0.9721, 0.4807, 0.7616], ["Al", 0.1634, 0.0107, 0.7883], ["O", 0.297, 0.791, 0.8221], ["O", 0.6828, 0.6407, 0.8175], ["O", 0.4705, 0.4868, 0.9657], ["O", 0.0129, 0.8818, 0.9114], ["O", 0.1551, 0.8154, 0.6598], ["O", 0.9179, 0.5057, 0.9132], ["Al", 0.8293, 0.5342, 0.9436], ["O", 0.6176, 0.1472, 0.9116], ["Zr", 0.8212, 0.8119, 0.6918], ["Al", 0.5819, 0.2495, 0.8833], ["Al", 0.1503, 0.9585, 0.9424], ["O", 0.5226, 0.8506, 0.7125], ["O", 0.0254, 0.1194, 0.8514], ["O", 0.8281, 0.1766, 0.9592], ["Zr", 0.0088, 0.1553, 0.7438], ["O", 0.0852, 0.6149, 0.7148], ["O", 0.8461, 0.6854, 0.9648], ["Zr", 0.8716, 0.3679, 0.6859], ["Zr", 0.3204, 0.7916, 0.9052], ["O", 0.3584, 0.6673, 0.6585], ["O", 0.1438, 0.1882, 0.7037], ["O", 0.8505, 0.0665, 0.7773], ["Al", 0.5386, 0.4495, 0.9316], ["O", 0.242, 0.2322, 0.8106], ["O", 0.4846, 0.3594, 0.7107], ["O", 0.7134, 0.5817, 0.9184], ["O", 0.6757, 0.348, 0.6597], ["Al", 0.4583, 0.1236, 0.9354], ["Zr", 0.9155, 0.7113, 0.8011], ["Al", 0.2809, 0.3751, 0.7854], ["Al", 0.4945, 0.5232, 0.7315], ["O", 0.7847, 0.9996, 0.9092], ["O", 0.2693, 0.959, 0.7146], ["O", 0.983, 0.9388, 0.8057], ["O", 0.4451, 0.9283, 0.8686], ["O", 0.0014, 0.5, 0.6561], ["O", 0.7999, 0.6498, 0.6587], ["O", 0.8178, 0.6252, 0.7646], ["Al", 0.3533, 0.9787, 0.84], ["O", 0.9681, 0.2841, 0.7105], ["O", 0.131, 0.7208, 0.881], ["O", 0.6623, 0.8329, 0.6583], ["O", 0.7171, 0.23, 0.7923], ["O", 0.4484, 0.1666, 0.8554], ["O", 0.8547, 0.1823, 0.6584], ["Al", 0.9176, 0.0663, 0.8171], ["O", 0.1908, 0.9782, 0.8551], ["O", 0.1485, 0.3731, 0.7614], ["O", 0.332, 0.161, 0.6593], ["O", 0.3219, 0.1345, 0.9618], ["Al", 0.6416, 0.4741, 0.6855], ["O", 0.9666, 0.4931, 0.965], ["Al", 0.9146, 0.5919, 0.736], ["O", 0.3395, 0.5236, 0.7145], ["Al", 0.3254, 0.526, 0.9451], ["O", 0.9656, 0.2722, 0.8177], ["O", 0.4329, 0.5198, 0.9155], ["O", 0.1539, 0.8242, 0.9647], ["Al", 0.2993, 0.6356, 0.8323], ["O", 0.0104, 0.9885, 0.9614], ["Al", 0.1361, 0.7947, 0.699], ["Zr", 0.0039, 0.3855, 0.9278], ["O", 0.114, 0.8184, 0.7796], ["O", 0.5218, 0.0308, 0.9625], ["O", 0.413, 0.677, 0.8658], ["Al", 0.4783, 0.7938, 0.7485], ["O", 0.9452, 0.3219, 0.8843], ["O", 0.7829, 0.462, 0.71], ["O", 0.2887, 0.7011, 0.7599], ["O", 0.1666, 0.3681, 0.9617], ["Al", 0.3033, 0.8507, 0.7838], ["Al", 0.3289, 0.4955, 0.6756], ["Al", 0.3679, 0.5021, 0.8792], ["O", 0.3011, 0.9684, 0.9187], ["Al", 0.0494, 0.3006, 0.8545], ["O", 0.9795, 0.0007, 0.6586], ["Al", 0.8924, 0.3712, 0.7954], ["Zr", 0.6822, 0.5794, 0.8614], ["O", 0.4852, 0.4899, 0.6585], ["Zr", 0.8047, 0.827, 0.9264], ["O", 0.1632, 0.1125, 0.7571], ["O", 0.2098, 0.335, 0.8768], ["O", 0.4836, 0.2817, 0.914], ["O", 0.5119, 0.9258, 0.7774]]}, "structure_after_r2scan": {"lattice_angstrom": [[9.228, 5.328, 0.0], [-9.228, 5.328, 0.0], [0.0, 0.0, 44.139]], "sites_fractional": [["Si", 0.0007, 0.4985, 0.6192], ["Si", 0.164, 0.8276, 0.6231], ["Si", 0.9968, 0.9959, 0.621], ["Si", 0.1653, 0.3318, 0.62], ["Si", 0.3355, 0.6647, 0.62], ["Si", 0.3317, 0.1614, 0.6224], ["Si", 0.4981, 0.4954, 0.6205], ["Si", 0.6666, 0.8304, 0.6204], ["Si", 0.4984, 0.9958, 0.6215], ["Si", 0.6669, 0.3322, 0.6216], ["Si", 0.8282, 0.6608, 0.6213], ["Si", 0.8349, 0.1651, 0.6205], ["C", 0.1686, 0.6653, 0.607], ["C", 0.3311, 0.9957, 0.6078], ["C", 0.1654, 0.1637, 0.6075], ["C", 0.3327, 0.4973, 0.6063], ["C", 0.5003, 0.8309, 0.6062], ["C", 0.4991, 0.3295, 0.6074], ["C", 0.6641, 0.6632, 0.6065], ["C", 0.832, 0.9977, 0.6064], ["C", 0.6665, 0.1651, 0.6079], ["C", 0.8326, 0.498, 0.6065], ["C", 0.9977, 0.8292, 0.608], ["C", 0.9996, 0.3311, 0.6057], ["Si", 0.1674, 0.667, 0.564], ["Si", 0.3326, 0.999, 0.5647], ["Si", 0.1664, 0.1659, 0.5643], ["Si", 0.3332, 0.4996, 0.5636], ["Si", 0.4999, 0.8328, 0.5637], ["Si", 0.4999, 0.3324, 0.5643], ["Si", 0.6661, 0.666, 0.5639], ["Si", 0.8329, 0.9996, 0.5638], ["Si", 0.6666, 0.1666, 0.5644], ["Si", 0.8329, 0.4997, 0.5639], ["Si", 0.9996, 0.8325, 0.5646], ["Si", 0.9999, 0.3327, 0.5635], ["C", 0.1667, 0.5, 0.5497], ["C", 0.3333, 0.8333, 0.5497], ["C", 0.1667, 1.0, 0.5497], ["C", 0.3333, 0.3333, 0.5497], ["C", 0.5, 0.6667, 0.5497], ["C", 0.5, 0.1667, 0.5497], ["C", 0.6667, 0.5, 0.5497], ["C", 0.8333, 0.8333, 0.5497], ["C", 0.6667, 1.0, 0.5497], ["C", 0.8333, 0.3333, 0.5497], ["C", 0.0, 0.6667, 0.5497], ["C", 0.0, 0.1667, 0.5497], ["Si", 0.1667, 0.5, 0.5068], ["Si", 0.3333, 0.8333, 0.5068], ["Si", 0.1667, 1.0, 0.5068], ["Si", 0.3333, 0.3333, 0.5068], ["Si", 0.5, 0.6667, 0.5068], ["Si", 0.5, 0.1667, 0.5068], ["Si", 0.6667, 0.5, 0.5068], ["Si", 0.8333, 0.8333, 0.5068], ["Si", 0.6667, 1.0, 0.5068], ["Si", 0.8333, 0.3333, 0.5068], ["Si", 0.0, 0.6667, 0.5068], ["Si", 0.0, 0.1667, 0.5068], ["C", 0.1667, 0.6667, 0.4925], ["C", 0.3333, 0.0, 0.4925], ["C", 0.1667, 0.1667, 0.4925], ["C", 0.3333, 0.5, 0.4925], ["C", 0.5, 0.8333, 0.4925], ["C", 0.5, 0.3333, 0.4925], ["C", 0.6667, 0.6667, 0.4925], ["C", 0.8333, 0.0, 0.4925], ["C", 0.6667, 0.1667, 0.4925], ["C", 0.8333, 0.5, 0.4925], ["C", 0.0, 0.8333, 0.4925], ["C", 0.0, 0.3333, 0.4925], ["Si", 0.1667, 0.6667, 0.4497], ["Si", 0.3333, 0.0, 0.4497], ["Si", 0.1667, 0.1667, 0.4497], ["Si", 0.3333, 0.5, 0.4497], ["Si", 0.5, 0.8333, 0.4497], ["Si", 0.5, 0.3333, 0.4497], ["Si", 0.6667, 0.6667, 0.4497], ["Si", 0.8333, 0.0, 0.4497], ["Si", 0.6667, 0.1667, 0.4497], ["Si", 0.8333, 0.5, 0.4497], ["Si", 0.0, 0.8333, 0.4497], ["Si", 0.0, 0.3333, 0.4497], ["C", 1.0, 0.5, 0.4356], ["C", 0.1667, 0.8333, 0.4356], ["C", 0.0, 0.0, 0.4356], ["C", 0.1667, 0.3333, 0.4356], ["C", 0.3333, 0.6667, 0.4356], ["C", 0.3333, 0.1667, 0.4356], ["C", 0.5, 0.5, 0.4356], ["C", 0.6667, 0.8333, 0.4356], ["C", 0.5, 1.0, 0.4356], ["C", 0.6667, 0.3333, 0.4356], ["C", 0.8333, 0.6667, 0.4356], ["C", 0.8333, 0.1667, 0.4356], ["Si", 1.0, 0.5, 0.3927], ["Si", 0.1667, 0.8333, 0.3927], ["Si", 0.0, 0.0, 0.3927], ["Si", 0.1667, 0.3333, 0.3927], ["Si", 0.3333, 0.6667, 0.3927], ["Si", 0.3333, 0.1667, 0.3927], ["Si", 0.5, 0.5, 0.3927], ["Si", 0.6667, 0.8333, 0.3927], ["Si", 0.5, 1.0, 0.3927], ["Si", 0.6667, 0.3333, 0.3927], ["Si", 0.8333, 0.6667, 0.3927], ["Si", 0.8333, 0.1667, 0.3927], ["C", 0.1667, 0.6667, 0.3784], ["C", 0.3333, 0.0, 0.3784], ["C", 0.1667, 0.1667, 0.3784], ["C", 0.3333, 0.5, 0.3784], ["C", 0.5, 0.8333, 0.3784], ["C", 0.5, 0.3333, 0.3784], ["C", 0.6667, 0.6667, 0.3784], ["C", 0.8333, 0.0, 0.3784], ["C", 0.6667, 0.1667, 0.3784], ["C", 0.8333, 0.5, 0.3784], ["C", 0.0, 0.8333, 0.3784], ["C", 0.0, 0.3333, 0.3784], ["H", 0.1667, 0.6667, 0.3542], ["H", 0.3333, 0.0, 0.3542], ["H", 0.1667, 0.1667, 0.3542], ["H", 0.3333, 0.5, 0.3542], ["H", 0.5, 0.8333, 0.3542], ["H", 0.5, 0.3333, 0.3542], ["H", 0.6667, 0.6667, 0.3542], ["H", 0.8333, 0.0, 0.3542], ["H", 0.6667, 0.1667, 0.3542], ["H", 0.8333, 0.5, 0.3542], ["H", 0.0, 0.8333, 0.3542], ["H", 0.0, 0.3333, 0.3542], ["Si", 0.9964, 0.5006, 0.0014], ["Si", 0.1646, 0.8296, 0.0007], ["Si", 0.0021, 0.0002, 0.9985], ["Si", 0.1663, 0.3382, 0.9993], ["Si", 0.3367, 0.6714, 0.0007], ["Si", 0.3314, 0.1618, 0.9992], ["Si", 0.4959, 0.4982, 0.0021], ["Si", 0.6703, 0.8373, 0.9988], ["Si", 0.503, 0.0049, 0.9999], ["Si", 0.6676, 0.343, 0.9994], ["Si", 0.8371, 0.6736, 0.0013], ["Si", 0.8331, 0.1696, 0.9973], ["C", 0.1665, 0.6654, 0.0144], ["C", 0.3337, 0.9985, 0.0142], ["C", 0.1676, 0.1696, 0.0123], ["C", 0.3319, 0.5019, 0.0151], ["C", 0.5044, 0.8388, 0.0137], ["C", 0.4972, 0.3309, 0.014], ["C", 0.6659, 0.6683, 0.0136], ["C", 0.8362, 0.0041, 0.0126], ["C", 0.6694, 0.1736, 0.0128], ["C", 0.8328, 0.5046, 0.0152], ["C", 0.002, 0.8374, 0.0152], ["C", 0.9983, 0.3332, 0.0134], ["Si", 0.1665, 0.6663, 0.0571], ["Si", 0.3335, 0.9996, 0.0569], ["Si", 0.1667, 0.1671, 0.0562], ["Si", 0.3324, 0.5, 0.0574], ["Si", 0.5011, 0.8345, 0.0567], ["Si", 0.4992, 0.332, 0.057], ["Si", 0.6666, 0.6674, 0.0569], ["Si", 0.8341, 0.001, 0.0562], ["Si", 0.6676, 0.1683, 0.0564], ["Si", 0.8329, 0.5006, 0.0575], ["Si", 0.0003, 0.8342, 0.0573], ["Si", 0.9993, 0.3325, 0.0567], ["C", 0.1667, 0.5, 0.0712], ["C", 0.3333, 0.8333, 0.0712], ["C", 0.1667, 1.0, 0.0712], ["C", 0.3333, 0.3333, 0.0712], ["C", 0.5, 0.6667, 0.0712], ["C", 0.5, 0.1667, 0.0712], ["C", 0.6667, 0.5, 0.0712], ["C", 0.8333, 0.8333, 0.0712], ["C", 0.6667, 1.0, 0.0712], ["C", 0.8333, 0.3333, 0.0712], ["C", 0.0, 0.6667, 0.0712], ["C", 0.0, 0.1667, 0.0712], ["Si", 0.1667, 0.5, 0.1141], ["Si", 0.3333, 0.8333, 0.1141], ["Si", 0.1667, 1.0, 0.1141], ["Si", 0.3333, 0.3333, 0.1141], ["Si", 0.5, 0.6667, 0.1141], ["Si", 0.5, 0.1667, 0.1141], ["Si", 0.6667, 0.5, 0.1141], ["Si", 0.8333, 0.8333, 0.1141], ["Si", 0.6667, 1.0, 0.1141], ["Si", 0.8333, 0.3333, 0.1141], ["Si", 0.0, 0.6667, 0.1141], ["Si", 0.0, 0.1667, 0.1141], ["C", 0.1667, 0.6667, 0.1284], ["C", 0.3333, 0.0, 0.1284], ["C", 0.1667, 0.1667, 0.1284], ["C", 0.3333, 0.5, 0.1284], ["C", 0.5, 0.8333, 0.1284], ["C", 0.5, 0.3333, 0.1284], ["C", 0.6667, 0.6667, 0.1284], ["C", 0.8333, 0.0, 0.1284], ["C", 0.6667, 0.1667, 0.1284], ["C", 0.8333, 0.5, 0.1284], ["C", 0.0, 0.8333, 0.1284], ["C", 0.0, 0.3333, 0.1284], ["Si", 0.1667, 0.6667, 0.1711], ["Si", 0.3333, 0.0, 0.1711], ["Si", 0.1667, 0.1667, 0.1711], ["Si", 0.3333, 0.5, 0.1711], ["Si", 0.5, 0.8333, 0.1711], ["Si", 0.5, 0.3333, 0.1711], ["Si", 0.6667, 0.6667, 0.1711], ["Si", 0.8333, 0.0, 0.1711], ["Si", 0.6667, 0.1667, 0.1711], ["Si", 0.8333, 0.5, 0.1711], ["Si", 0.0, 0.8333, 0.1711], ["Si", 0.0, 0.3333, 0.1711], ["C", 1.0, 0.5, 0.1853], ["C", 0.1667, 0.8333, 0.1853], ["C", 0.0, 0.0, 0.1853], ["C", 0.1667, 0.3333, 0.1853], ["C", 0.3333, 0.6667, 0.1853], ["C", 0.3333, 0.1667, 0.1853], ["C", 0.5, 0.5, 0.1853], ["C", 0.6667, 0.8333, 0.1853], ["C", 0.5, 1.0, 0.1853], ["C", 0.6667, 0.3333, 0.1853], ["C", 0.8333, 0.6667, 0.1853], ["C", 0.8333, 0.1667, 0.1853], ["Si", 1.0, 0.5, 0.2282], ["Si", 0.1667, 0.8333, 0.2282], ["Si", 0.0, 0.0, 0.2282], ["Si", 0.1667, 0.3333, 0.2282], ["Si", 0.3333, 0.6667, 0.2282], ["Si", 0.3333, 0.1667, 0.2282], ["Si", 0.5, 0.5, 0.2282], ["Si", 0.6667, 0.8333, 0.2282], ["Si", 0.5, 1.0, 0.2282], ["Si", 0.6667, 0.3333, 0.2282], ["Si", 0.8333, 0.6667, 0.2282], ["Si", 0.8333, 0.1667, 0.2282], ["C", 0.1667, 0.6667, 0.2425], ["C", 0.3333, 0.0, 0.2425], ["C", 0.1667, 0.1667, 0.2425], ["C", 0.3333, 0.5, 0.2425], ["C", 0.5, 0.8333, 0.2425], ["C", 0.5, 0.3333, 0.2425], ["C", 0.6667, 0.6667, 0.2425], ["C", 0.8333, 0.0, 0.2425], ["C", 0.6667, 0.1667, 0.2425], ["C", 0.8333, 0.5, 0.2425], ["C", 0.0, 0.8333, 0.2425], ["C", 0.0, 0.3333, 0.2425], ["H", 0.1667, 0.6667, 0.2667], ["H", 0.3333, 0.0, 0.2667], ["H", 0.1667, 0.1667, 0.2667], ["H", 0.3333, 0.5, 0.2667], ["H", 0.5, 0.8333, 0.2667], ["H", 0.5, 0.3333, 0.2667], ["H", 0.6667, 0.6667, 0.2667], ["H", 0.8333, 0.0, 0.2667], ["H", 0.6667, 0.1667, 0.2667], ["H", 0.8333, 0.5, 0.2667], ["H", 0.0, 0.8333, 0.2667], ["H", 0.0, 0.3333, 0.2667], ["O", 0.3663, 0.5266, 0.8077], ["Al", 0.993, 0.1502, 0.6806], ["Al", 0.5441, 0.5776, 0.7908], ["Zr", 0.9668, 0.5101, 0.8647], ["Al", 0.1514, 0.5207, 0.7434], ["O", 0.5008, 0.9776, 0.6578], ["O", 0.5616, 0.6788, 0.7585], ["O", 0.7061, 0.7511, 0.8826], ["O", 0.9131, 0.6902, 0.856], ["O", 0.8766, 0.9984, 0.7102], ["O", 0.1692, 0.3427, 0.6577], ["Al", 0.686, 0.0437, 0.7918], ["O", 0.6682, 0.3755, 0.962], ["O", 0.7283, 0.3998, 0.8679], ["Zr", 0.3111, 0.145, 0.7039], ["Al", 0.6655, 0.0167, 0.9356], ["Al", 0.0608, 0.8268, 0.8762], ["O", 0.4741, 0.4182, 0.8594], ["O", 0.3337, 0.0092, 0.8014], ["Zr", 0.2724, 0.189, 0.8526], ["O", 0.4538, 0.4167, 0.7677], ["O", 0.6881, 0.8527, 0.9614], ["O", 0.6524, 0.6201, 0.707], ["O", 0.2044, 0.5411, 0.9175], ["O", 0.9215, 0.5102, 0.8189], ["Al", 0.5109, 0.8365, 0.6749], ["O", 0.9641, 0.7568, 0.7121], ["O", 0.3481, 0.6712, 0.9642], ["O", 0.5195, 0.8431, 0.9169], ["O", 0.7195, 0.976, 0.8304], ["O", 0.1407, 0.4918, 0.8481], ["Zr", 0.6197, 0.8828, 0.8725], ["O", 0.9764, 0.4689, 0.7613], ["Al", 0.1669, 1.0, 0.7887], ["O", 0.3021, 0.7764, 0.8216], ["O", 0.6854, 0.624, 0.8172], ["O", 0.4706, 0.4827, 0.9653], ["O", 0.0141, 0.8752, 0.9112], ["O", 0.153, 0.8098, 0.6593], ["O", 0.9157, 0.4933, 0.9129], ["Al", 0.8303, 0.5273, 0.9434], ["O", 0.6162, 0.1333, 0.9116], ["Zr", 0.8217, 0.8039, 0.6916], ["Al", 0.5852, 0.2386, 0.8833], ["Al", 0.1511, 0.9568, 0.9424], ["O", 0.5239, 0.8398, 0.7125], ["O", 0.0285, 0.1064, 0.8514], ["O", 0.8284, 0.1707, 0.9591], ["Zr", 0.0111, 0.1431, 0.7435], ["O", 0.0877, 0.6054, 0.7145], ["O", 0.8457, 0.6806, 0.9641], ["Zr", 0.8742, 0.3602, 0.686], ["Zr", 0.3147, 0.7835, 0.909], ["O", 0.3585, 0.662, 0.6583], ["O", 0.1451, 0.1766, 0.7034], ["O", 0.8527, 0.0521, 0.7774], ["Al", 0.54, 0.4397, 0.9321], ["O", 0.2467, 0.2137, 0.8099], ["O", 0.4871, 0.3511, 0.7097], ["O", 0.7136, 0.5713, 0.918], ["O", 0.677, 0.3445, 0.6593], ["Al", 0.4602, 0.1174, 0.9355], ["Zr", 0.9197, 0.6987, 0.8011], ["Al", 0.2829, 0.3566, 0.7847], ["Al", 0.4947, 0.5113, 0.731], ["O", 0.7814, 0.9868, 0.9089], ["O", 0.2712, 0.9486, 0.7138], ["O", 0.9849, 0.9256, 0.8056], ["O", 0.4356, 0.9053, 0.8699], ["O", 0.9999, 0.4934, 0.656], ["O", 0.8013, 0.6469, 0.6582], ["O", 0.8218, 0.6148, 0.7645], ["Al", 0.3537, 0.9609, 0.8404], ["O", 0.974, 0.2769, 0.7101], ["O", 0.1338, 0.7112, 0.8821], ["O", 0.6626, 0.8289, 0.6581], ["O", 0.7231, 0.2187, 0.7911], ["O", 0.4517, 0.1501, 0.8555], ["O", 0.8569, 0.1778, 0.6581], ["Al", 0.919, 0.052, 0.8174], ["O", 0.1913, 0.9631, 0.8544], ["O", 0.152, 0.3599, 0.7608], ["O", 0.3306, 0.1562, 0.6591], ["O", 0.3243, 0.1328, 0.9617], ["Al", 0.6449, 0.4674, 0.6851], ["O", 0.9668, 0.4893, 0.9647], ["Al", 0.9189, 0.5824, 0.7359], ["O", 0.339, 0.5129, 0.7143], ["Al", 0.3258, 0.518, 0.9445], ["O", 0.9704, 0.2602, 0.8178], ["O", 0.4315, 0.5065, 0.915], ["O", 0.1556, 0.8211, 0.9642], ["Al", 0.3049, 0.621, 0.8316], ["O", 0.0123, 0.9871, 0.9612], ["Al", 0.1362, 0.7847, 0.6984], ["Zr", 0.0017, 0.3737, 0.9285], ["O", 0.1172, 0.8059, 0.7794], ["O", 0.5194, 0.0212, 0.9623], ["O", 0.4296, 0.6619, 0.8628], ["Al", 0.4805, 0.7809, 0.7485], ["O", 0.9505, 0.3121, 0.8846], ["O", 0.7859, 0.4558, 0.7097], ["O", 0.2914, 0.6892, 0.7595], ["O", 0.1671, 0.3613, 0.9616], ["Al", 0.3062, 0.8379, 0.7838], ["Al", 0.3298, 0.4896, 0.6753], ["Al", 0.375, 0.4892, 0.8781], ["O", 0.3005, 0.9661, 0.9187], ["Al", 0.0532, 0.2876, 0.8548], ["O", 0.9797, 0.9959, 0.6582], ["Al", 0.8976, 0.3591, 0.7953], ["Zr", 0.686, 0.5676, 0.8615], ["O", 0.4852, 0.486, 0.6581], ["Zr", 0.8061, 0.8191, 0.926], ["O", 0.165, 0.1, 0.7569], ["O", 0.2163, 0.3236, 0.8756], ["O", 0.4874, 0.274, 0.9135], ["O", 0.5152, 0.9146, 0.7767]]}, "definitions": "The barrier for holes is the channel's valence edge less the insulator's, and that for electrons is the insulator's conduction edge less the channel's. By our own rule, the glass's valence edge passes over one filled level for every 20 anions, which in oxides usually puts it 0.2 to 0.7 eV under the highest, and with nitrogen can put it further. Its conduction edge passes over up to as many empty levels that are spread over fewer than ten atoms.", "run_times": ["r²SCAN and HSE06 on the channel's crystal (8 atoms): 8 s on 16 vCPUs (Intel Xeon).", "melt, quench and vibrations of the glass with PET-MAD, 6 runs (114 atoms): 2,028 to 2,134 s each on 4 vCPUs (AMD EPYC).", "r²SCAN relaxation of the glass in the DFT code, 6 runs (114 atoms): 77 to 222 s each on 16 vCPUs (AMD EPYC, Intel Xeon).", "levels of the glass in the DFT code, once with HSE06 and twice with dielectric-dependent PBE0, 6 runs (114 atoms): 200 to 488 s each on 16 vCPUs (AMD EPYC, Intel Xeon).", "melt and quench of the insulator on the channel with PET-MAD, 10 runs (286 atoms): 795 to 2,167 s each on 16 vCPUs (AMD EPYC, Intel Xeon).", "r²SCAN relaxation of the stack in the DFT code, 10 runs (382 atoms): 193 to 562 s each on 16 vCPUs (AMD EPYC, Intel Xeon)."]}